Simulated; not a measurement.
{"formula": "Cs3Ge2I7", "space_group": "I4/mmm", "property": "relaxed structure and formation energy", "method": {"name": "r²SCAN+rVV10", "program": "our DFT code"}, "notes": ["A learned potential took the relaxation's first steps, and DFT finished it. No distortion of lower symmetry was looked for, except any that an order of spins or orbitals brings, so the crystal may be unstable against one.", "The values with spin–orbit coupling rest on a further run, with no atom moved. All the others leave it out. In our tests on six compounds, our DFT code and VASP differed by 0.01 eV per atom on average in the coupling's effect on the formation energy.", "The hull is built from a list of measured and predicted phases of these elements, in the same method. Most of those were relaxed by a learned potential and then loosely by DFT, which in a few left the potential's cell as it was.", "A label such as Cs1 counts that element's sites, in the structure's order.", "The formation energy is relative to bcc Cs, diamond Ge and solid I₂.", "Our list of phases has no other structure of this formula, so none was compared.", "With spin–orbit coupling a gap in r²SCAN+rVV10 is usually too narrow, so it needn't be nearer the real one than the gap without."], "caution": "Some of these results are doubtful; see the notes after them.", "structure": {"cell": {"a": 5.864, "c": 30.58}, "sites": [["Cs", "2a", 0, 0, 0], ["Cs", "4e", 0, 0, 0.18], ["Ge", "4e", 0, 0, 0.4008], ["I", "2b", 0, 0, 0.5], ["I", "4e", 0, 0, 0.3045], ["I", "8g", 0, 0.5, 0.0949]], "relaxed_in": "r²SCAN+rVV10", "before_relaxation": {"source": "a calculated one from the Alexandria database", "space_group": "I4/mmm", "cell": {"a": 5.991, "c": 31.266}, "sites": [["Cs", "2a", 0, 0, 0], ["Cs", "4e", 0, 0, 0.1801], ["Ge", "4e", 0, 0, 0.401], ["I", "2b", 0, 0, 0.5], ["I", "4e", 0, 0, 0.3061], ["I", "8g", 0, 0.5, 0.0954]]}}, "values": {"formation_energy_eV_per_atom": -1.068, "energy_above_hull_meV_per_atom": 9, "cohesive_energy_eV_per_atom": 2.79, "band_gap_eV": 0.93, "gap_is_direct": true, "least_direct_gap_eV": 0.93, "density_g_per_cm3": 4.52, "volume_Å3_per_atom": 43.82, "magnetic_order": "none", "formation_energy_with_spin_orbit_eV_per_atom": -1.055, "band_gap_with_spin_orbit_eV": 0.79, "least_direct_gap_with_spin_orbit_eV": 0.79, "dimensions_of_bonding": 3, "is_polar": false, "nearest_neighbours_Å": {"Ge–I": 2.94, "Cs–I": 3.81}, "neighbours": {"Cs1": "12 I (8 at 4.13 and 4 at 4.15 Å) [CsI₁₂ cuboctahedron]", "Cs2": "9 I (1 at 3.81, 4 at 3.92 and 4 at 4.17 Å)", "Ge": "6 I (5 at 2.94 and 1 at 3.03 Å) [GeI₆ octahedron]", "I1": "2 Ge at 3.03 Å (180° apart) and 4 Cs at 4.15 Å", "I2": "1 Ge at 2.94 Å and 5 Cs (1 at 3.81 and 4 at 4.17 Å)", "I3": "2 Ge at 2.94 Å (175° apart) and 4 Cs (2 at 3.92 and 2 at 4.13 Å)"}, "lowest_mixture_of_other_formulas": [{"formula": "CsGeI3", "space_group": "R3m", "share_of_atoms": 0.833, "formation_energy_eV_per_atom": -0.933, "structure_is_from": "the Materials Project"}, {"formula": "CsI", "space_group": "Pm-3m", "share_of_atoms": 0.167, "formation_energy_eV_per_atom": -1.802, "structure_is_from": "the Materials Project"}], "energy_above_that_mixture_meV_per_atom": 9}, "notes_on_the_results": {"notes": ["Through its 6 I, Ge shares corners with 5 Ge (Ge–I–Ge 175 to 180°). That count leaves out Cs.", "The relaxed crystal is itself among the listed phases, one from Alexandria.", "No moments survive from a start with parallel spins.", "The band gap is direct, at the zone-boundary point k = (0.5, 0.5, 0). Here k is in the reciprocal axes of the conventional cell.", "At its size, the gap in r²SCAN+rVV10 is typically 20 to 40% too narrow, by our tests, and can be under half the real one."], "on_the_method": {"known_error": "On compounds with a large volume per atom in our tests, it missed measured formation enthalpies by 0.06 eV per atom and volumes by 1.7% on average. Its competing phases and elements may have used any of our builds. Put on one zero, their energies agreed within 0.13 meV per atom in nine of ten, but about one magnetic run in fifty ended in another state."}}, "run_times": {"relaxation_and_ground_state": ["The learned potential PET-MAD, first guess at the structure, which DFT may not use (12 atoms): 15 s on 4 vCPUs (AMD EPYC).", "Our DFT code, r²SCAN+rVV10 single point, 2 runs (12 atoms, 25 k-points): 22 s and 25 s (spin-polarised) on 4 vCPUs (Intel Xeon).", "Our DFT code, r²SCAN+rVV10 relaxation (12 atoms, 25 k-points, 7 steps): 35 s on 4 vCPUs (Intel Xeon).", "Our DFT code, r²SCAN+rVV10 relaxation (12 atoms, 100 k-points, 3 steps): 8 s on 16 vCPUs (AMD EPYC).", "Our DFT code, r²SCAN+rVV10 single point with band energies, 2 runs (12 atoms, 49 k-points): 7 s (bands at 23 k-points) and 10 s (bands at 49 k-points) on 16 vCPUs (AMD EPYC).", "Our DFT code, r²SCAN+rVV10 single point with band energies, 2 runs (12 atoms, 49 k-points): 26 s (bands at 7 k-points) and 33 s (bands at 5 k-points) on 4 vCPUs (Intel Xeon).", "Our DFT code, r²SCAN+rVV10+SOC single point with band energies, 2 runs (12 atoms, 25 k-points): 7 s (bands at 6 k-points) and 23 s (with a search for the band edges over many further k-points) on 16 vCPUs.", "Together these used 25 vCPU-minutes."]}}